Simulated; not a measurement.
{"formula": "LiGaHfBr6", "space_group": "P-31c", "property": "refractive index and optical absorption", "method": {"name": "r²SCAN+rVV10 by independent particles, moved to HSE06's gap, without excitons, local fields, phonons or spin–orbit coupling", "program": "dft", "known_error": "In our tests on 54 crystals with direct gaps over 1.2 eV, it missed the refractive index measured below the gap by 3% on average, while Abbe numbers were about a quarter too high, and absorption near the edge was often only half the measured."}, "notes": ["The onsets share the error of HSE06's gap. In our tests on 31 oxides and halides of Zn, Cd, Ga, In, Ge, Sn or Sb, HSE06's gap was nearly always narrower than the measured one, by 0.55 eV on average.", "The remaining notes are on the crystal's structure and ground state.", "The gap of a halide in r²SCAN+rVV10 is typically 25 to 35% too narrow, by our tests."], "caution": "Some of these results are doubtful; see the notes after them.", "structure": {"cell": {"a": 6.851, "c": 13.054}, "sites": [["Li", "2c", "1/3", "2/3", 0.25], ["Ga", "2b", 0, 0, 0], ["Hf", "2d", "2/3", "1/3", 0.25], ["Br", "12i", 0.0102, 0.3696, 0.634]], "relaxed_in": "r²SCAN+rVV10", "starting_structure": "a calculated one from the Alexandria database"}, "values": {"refractive_index_at_long_wavelengths": 2.09, "electronic_permittivity": 4.39, "refractive_index_at_589_nm": 2.21, "refractive_index_at_589_nm_by_polarisation": {"across c": 2.2, "along c": 2.24}, "birefringence_at_long_wavelengths": 0.026, "birefringence_at_589_nm": 0.041, "abbe_number": 11, "onset_of_direct_absorption_at_1_per_μm_eV": 3.19, "onset_above_band_gap_eV": 0.4, "onset_of_direct_absorption_at_10_per_μm_eV": 3.35, "direct_absorption_at_589_nm_per_μm": 0, "efficiency_of_an_ideal_solar_cell_0.5_μm_thick_by_direct_absorption_percent": 2.6}, "ground_state": {"method": "r²SCAN+rVV10", "program": "dft", "energy_above_hull_meV_per_atom": 42, "magnetic_order": "none"}, "notes_on_the_results": {"notes": ["Every transition is moved up by 0.59 eV, which makes the least direct gap 3.09 eV, as in HSE06. The band gap in HSE06 is 2.79 eV, and without phonons nothing is absorbed between the two.", "The transition across r²SCAN+rVV10's least direct gap, at Γ, is weak: its Kane energy 2|p|²/m is 0.62 eV, as a mean over polarisations (0.93 across c and 0.00 along c). That is summed over the 2 transitions within about 0.03 eV of the lowest. The first transition at that point whose mean Kane energy is 1 eV or more lies 1.42 eV higher.", "Some polarisation reaches 1 per μm at 3.14 eV, and at 3.31 eV all of them do, a spread of 0.17 eV. By axis, it is first reached at 3.14 eV across c and 3.31 eV along c.", "Up to 10 eV, the mean ε₂, smoothed by 0.1 eV, has peaks of 3.9 at 3.5 eV, 6.4 at 5.2 eV and 4.5 at 6.8 eV.", "Sunlight (AM1.5G) offers 3.2 mA/cm² above the band gap of 2.79 eV, of which a film 500 nm thick on a mirror, with no reflection at its front, absorbs 1.1 by direct transitions. With only the radiative loss of a perfect absorber with that gap, a film's efficiency would be 2.6%.", "Spin–orbit coupling, which is left out, narrows the least direct gap by 0.06 eV, and may move the onsets by as much."]}, "run_times": {"this_property": ["HSE06 single point with band energies (18 atoms, 32 k-points, bands at 2 k-points): 2.2 min on 16 vCPUs (Intel Xeon).", "r²SCAN+rVV10 single point with independent-particle optics (18 atoms, 48 k-points, 188 bands, k·p interpolation between the k-points): 2.2 min on 4 vCPUs (Intel Xeon).", "r²SCAN+rVV10 single point with independent-particle optics (18 atoms, 48 k-points, 1 k-point for the optics, 50 empty bands): 54 s on 4 vCPUs (Intel Xeon).", "Together these used 48 vCPU-minutes."]}}